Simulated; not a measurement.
{"formula": "RbAg2MnCl6", "space_group": "P-1", "property": "Bader charges", "method": {"name": "r²SCAN+U+rVV10 (U = 1.7 eV on Mn), with Bader's analysis of the density", "program": "our DFT code", "known_error": "In our tests on over 100 crystals, our DFT code's and VASP's mean charges of an element differed by 0.01 e in the median, and by about 0.3 e at most, in perchlorates, where our DFT code's match a calculation with all the electrons."}, "notes": ["A Bader charge is not an oxidation state: in a salt it's usually smaller, and in an alloy it also counts how the atoms share the space.", "Our own script averages the atoms' charges, and gives any maximum of the density on a bond between two like atoms of a non-metal or metalloid to those atoms.", "The remaining notes are on the crystal's structure and ground state.", "In our tests on five chlorides and bromides, the gap in r²SCAN with a U was up to 1.5 eV too narrow.", "r²SCAN+U+rVV10 can choose the wrong magnetic order, or give one to a crystal that really has none."], "caution": "The crystal's structure or ground state is in some doubt; see the notes after the results.", "structure": {"cell": {"a": 6.485, "b": 6.472, "c": 8.51, "alpha": 88.1, "beta": 113.81, "gamma": 117.04}, "sites": [["Rb", "1a", 0, 0, 0], ["Ag", "2i", 0.3379, 0.1778, 0.5077], ["Mn", "1g", 0, 0.5, 0.5], ["Cl", "2i", 0.1674, 0.4232, 0.3014], ["Cl", "2i", 0.1542, 0.2568, 0.6987], ["Cl", "2i", 0.4425, 0.8722, 0.6756]], "relaxed_in": "r²SCAN+U+rVV10 (U = 1.7 eV on Mn)", "starting_structure": "a calculated one from the Alexandria database"}, "values": {"mean_charges_e": {"Rb": 0.89, "Ag": 0.73, "Mn": 1.46, "Cl": -0.64}, "mean_basin_volumes_Å3": {"Rb": 28.2, "Ag": 17.8, "Mn": 11.1, "Cl": 29.5}}, "ground_state": {"method": "r²SCAN+U+rVV10", "program": "our DFT code", "energy_above_hull_meV_per_atom": 62, "magnetic_order": "antiferromagnetic"}, "notes_on_the_results": {"notes": ["The basins leave out 12% of the cell, where the density is under 0.001 electrons per bohr³.", "The remaining notes are on the crystal's structure and ground state.", "The crystal's relaxation moved far from the starting structure."]}, "run_times": {"this_property": ["Our DFT code, r²SCAN+U+rVV10 single point with Bader charges (20 atoms, 180 k-points, spin-polarised): 3.0 min on 16 vCPUs (Intel Xeon)."]}}